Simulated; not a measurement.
{"formula": "GeSb2Te4", "space_group": "R3m", "property": "quasiparticle band gap", "method": {"name": "G₀W₀ from HSE06, without phonons or spin–orbit coupling", "program": "dft", "known_error": "In our tests on six crystals whose gaps in r²SCAN are too narrow to start from, G₀W₀ from HSE06 without spin–orbit coupling was 0.1 to 0.5 eV wider than the measured gap."}, "notes": ["Spin–orbit coupling on Sb and Te can narrow the gap by tenths of an eV or more where their p or d states form a band edge, above all a degenerate one.", "The DFT code gives the quasiparticle levels, and our own scripts extrapolate them in plane waves and k-points and interpolate them onto a denser mesh of k-points.", "Coordinates of k are in the reciprocal axes of the conventional cell."], "caution": "The crystal's structure or ground state is in some doubt; see the notes after the results.", "values": {"band_gap_eV": 0.45, "gap_type": "direct, or nearly so", "valence_top_at": "zone-boundary point k = (0, 0, 1.5)", "conduction_bottom_at": "zone-boundary point k = (0, 0, 1.5)", "least_direct_gap_eV": 0.45, "numerical_error_eV": 0.05, "quasiparticle_weight_at_valence_top": 0.77, "quasiparticle_weight_at_conduction_bottom": 0.77, "gap_between_the_same_states_in_HSE06_eV": 0.46, "gap_between_the_same_states_with_bare_exchange_eV": 2.7, "band_gap_with_spin_orbit_eV": null}, "structure": {"cell": {"a": 4.243, "c": 41.948}, "sites": [["Ge", "3a", 0, 0, 0], ["Sb", "3a", 0, 0, 0.1452], ["Sb", "3a", 0, 0, 0.5739], ["Te", "3a", 0, 0, 0.2821], ["Te", "3a", 0, 0, 0.4379], ["Te", "3a", 0, 0, 0.7], ["Te", "3a", 0, 0, 0.8603]], "relaxed_in": "r²SCAN+rVV10", "starting_structure": "a calculated one from the Materials Project"}, "ground_state": {"method": "r²SCAN+rVV10", "program": "dft", "energy_above_hull_meV_per_atom": 15, "band_gap_eV": 0.25, "band_gap_with_spin_orbit_eV": 0.0, "magnetic_order": "none"}, "notes_on_the_results": {"notes": ["Other k-points, in another valley or along a flat band, lie so near an edge in energy that whether the gap is direct is too close to tell. Taken at face value, the conduction band is 0.02 eV higher at the zone-boundary point k = (0, 0.5, 1) than at the zone-boundary point k = (0, 0, 1.5).", "On 98 k-points, with the screening and the empty bands cut off at 100 eV, G₀W₀'s gap is an unconverged 0.44 eV. Extrapolating the mesh, from 50 and 98 points, changes that by 0.00 eV. Extrapolating the basis, by runs with harder PAW files and cutoffs of up to 260 eV on a coarser mesh, and by a remainder that is fitted to higher cutoffs in small cells, changes it by +0.01 eV. The numerical error is about ±0.05 eV, mostly from the basis.", "G₀W₀ was first run on another pair of k-meshes, to place the band edges. The final two were chosen to include the k-points of those edges and of the ground state's least direct gap, where symmetry fixes them. The times include the first pair.", "The gap with spin–orbit coupling isn't given as a value. The coupling leaves r²SCAN with little or no gap. Adding its shifts all the same would leave 0.17 eV, which may be far out.", "The remaining notes are on the crystal's structure and ground state.", "Another structure of this formula, one from Alexandria in space group R-3m, lies 7 meV per atom below the crystal."]}, "run_times": {"this_property": ["G₀W₀@HSE06 quasiparticle energies with their ground state, 4 runs (7 atoms, 549 bands, 100 eV screening cutoff): from 19 s (4 k-points) to 12 min (98 k-points) on 4 vCPUs, summing to 22 min.", "G₀W₀@HSE06 quasiparticle energies with their ground state, 4 runs (7 atoms): from 15 s (4 k-points, 593 bands, 105 eV screening cutoff) to 66 s (4 k-points, 2,135 bands, 260 eV screening cutoff) on 16 vCPUs (AMD EPYC), summing to 2.8 min.", "r²SCAN+rVV10 single point with band energies, 3 runs (7 atoms, 121 k-points): from 10 s (bands at 2 k-points) to 15 s (bands at 18 k-points) on 4 vCPUs, summing to 36 s.", "r²SCAN single point, 2 runs (7 atoms): 5 s (49 k-points) and 8 s (196 k-points) on 4 vCPUs (AMD EPYC 9R45).", "r²SCAN single point with band energies, 4 runs (7 atoms, 121 k-points): from 6 s (bands at 3 k-points) to 14 s (bands at 88 k-points) on 4 vCPUs, summing to 39 s.", "r²SCAN+SOC single point with band energies (7 atoms, 100 k-points, with a search for the band edges over many further k-points): 40 s on 16 vCPUs (AMD EPYC).", "Together these used 2.5 vCPU-hours."]}}